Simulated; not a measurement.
{"formula": "Ni5CuAl6", "space_group": "Cmmm", "property": "Bader charges", "method": {"name": "r²SCAN, with Bader's analysis of the density", "program": "our DFT code", "known_error": "In our tests on over 100 crystals, our DFT code's and VASP's mean charges of an element differed by 0.01 e in the median, and by about 0.3 e at most, in perchlorates, where our DFT code's match a calculation with all the electrons."}, "notes": ["A Bader charge is not an oxidation state: in a salt it's usually smaller, and in an alloy it also counts how the atoms share the space.", "Our own script averages the atoms' charges, and gives any maximum of the density on a bond between two like atoms of a non-metal or metalloid to those atoms.", "Electrons between the atoms, as in an electride, count as an atom's unless the density has a maximum there."], "values": {"mean_charges_e": {"Ni": -1.91, "Cu": -1.43, "Al": 1.83}, "mean_basin_volumes_Å3": {"Ni": 18.0, "Cu": 16.8, "Al": 6.0}}, "structure": {"cell": {"a": 4.066, "b": 12.213, "c": 5.754}, "sites": [["Ni", "2a", 0, 0, 0], ["Ni", "4i", 0, 0.3345, 0], ["Ni", "4j", 0, 0.3325, 0.5], ["Cu", "2d", 0, 0, 0.5], ["Al", "4l", 0, 0.5, 0.2458], ["Al", "8n", 0, 0.1686, 0.2473]], "relaxed_in": "r²SCAN", "starting_structure": "a calculated one from the Alexandria database"}, "ground_state": {"method": "r²SCAN", "program": "our DFT code", "energy_above_hull_meV_per_atom": 6, "magnetic_order": "none"}, "run_times": {"this_property": ["Our DFT code, r²SCAN single point with Bader charges (12 atoms, 576 k-points): 66 s on 4 vCPUs (AMD EPYC)."]}}